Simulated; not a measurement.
{"formula": "La3MgIn3", "space_group": "C2/m", "property": "relaxed structure and formation energy", "method": {"name": "r²SCAN", "program": "dft", "known_error": "On alloys and other crystals with few anions or none in our tests, it missed measured formation enthalpies by 0.05 eV per atom and volumes by 1.5% on average. Its competing phases and elements may have used any of our builds. Put on one zero, their energies agreed within 0.13 meV per atom in nine of ten, but about one magnetic run in fifty ended in another state."}, "notes": ["A learned potential took the relaxation's first steps, and DFT finished it. No distortion of lower symmetry was looked for, except any that an order of spins or orbitals brings, so the crystal may be unstable against one.", "The hull is built from a list of measured and predicted phases of these elements, in the same method. Most of those were relaxed by a learned potential and then loosely by DFT, which in a few left the potential's cell as it was.", "The states at the Fermi level are averaged over about 0.1 eV.", "A label such as La1 counts that element's sites, in the structure's order.", "The formation energy is relative to double hcp La, hcp Mg and tetragonal In.", "Our list of phases has no other structure of this formula, so none was compared."], "caution": "Some of these results are doubtful; see the notes after them.", "values": {"formation_energy_eV_per_atom": -0.575, "energy_above_hull_meV_per_atom": 35, "cohesive_energy_eV_per_atom": 3.53, "band_gap_eV": 0.0, "states_at_fermi_level_per_eV_per_atom": 0.63, "unenhanced_sommerfeld_coefficient_mJ_per_K2_per_mol_of_atoms": 1.48, "density_g_per_cm3": 5.97, "volume_Å3_per_atom": 31.24, "magnetic_order": "ferromagnetic", "kind_of_order_is_decided_in_this_method": true, "net_moment_μB_per_formula_unit": 0.55, "dimensions_of_bonding": 3, "is_polar": false, "nearest_neighbours_Å": {"Mg–In": 2.87, "In–In": 2.9, "La–In": 3.37}, "neighbours": {"La1": "7 In at 3.38 to 3.92 Å, 4 Mg (2 at 3.47, 1 at 3.58 and 1 at 3.60 Å) and 5 La at 4.11 to 4.39 Å", "La2": "7 In (4 at 3.42, 1 at 3.43 and 2 at 3.56 Å) and 4 La (1 at 3.90, 1 at 4.02 and 2 at 4.17 Å)", "La3": "6 In (2 at 3.37, 1 at 3.43 and 3 at 3.51 Å), 2 Mg at 3.80 Å and 6 La at 3.90 to 4.27 Å", "Mg": "4 In (2 at 2.87, 1 at 2.95 and 1 at 3.07 Å) and 6 La at 3.47 to 3.80 Å", "In1": "3 Mg (2 at 2.87 and 1 at 3.07 Å), 1 In at 2.90 Å and 5 La (1 at 3.43, 2 at 3.49 and 2 at 3.53 Å)", "In2": "2 In at 2.93 and 2.99 Å (101° apart) and 7 La at 3.37 to 3.56 Å", "In3": "1 Mg at 2.95 Å, 1 In at 2.99 Å and 7 La (2 at 3.38, 2 at 3.42 and 3 at 3.51 Å)"}, "shortest_distances_of_other_pairs_Å": {"Mg–Mg": 3.84}, "lowest_mixture_of_other_formulas": [{"formula": "LaIn", "space_group": "I4/mmm", "share_of_atoms": 0.571, "formation_energy_eV_per_atom": -0.66, "structure_is_from": "our own calculations"}, {"formula": "LaMgIn", "space_group": "P-62m", "share_of_atoms": 0.429, "formation_energy_eV_per_atom": -0.542, "structure_is_by_analogy": true}], "energy_above_that_mixture_meV_per_atom": 35}, "structure": {"cell": {"a": 12.032, "b": 4.895, "c": 15.798, "beta": 109.97}, "sites": [["La", "4i", 0.0288, 0, 0.3789], ["La", "4i", 0.0945, 0, 0.9168], ["La", "4i", 0.243, 0, 0.2206], ["Mg", "4i", 0.2573, 0, 0.5954], ["In", "4i", 0.3742, 0, 0.4502], ["In", "4i", 0.3845, 0, 0.9277], ["In", "4i", 0.4598, 0, 0.7659]], "relaxed_in": "r²SCAN", "before_relaxation": {"source": "a calculated one from the Alexandria database", "space_group": "C2/m", "cell": {"a": 11.893, "b": 4.935, "c": 15.719, "beta": 109.06}, "sites": [["La", "4i", 0.0347, 0, 0.3823], ["La", "4i", 0.0933, 0, 0.9164], ["La", "4i", 0.24, 0, 0.2182], ["Mg", "4i", 0.2568, 0, 0.5978], ["In", "4i", 0.3735, 0, 0.4475], ["In", "4i", 0.3829, 0, 0.9288], ["In", "4i", 0.4626, 0, 0.7645]]}}, "notes_on_the_results": {"notes": ["DFT often gives a metal weak moments that the real one lacks, so this one's may not be real."]}, "run_times": {"relaxation_and_ground_state": ["The learned potential PET-MAD, first guess at the structure, which DFT may not use (14 atoms): 11 s on 4 vCPUs (AMD EPYC).", "r²SCAN single point (14 atoms, 25 k-points, spin-polarised): 38 s on 4 vCPUs (AMD EPYC).", "r²SCAN single point, 11 runs (14 atoms): from 12 s (120 k-points, light settings) to 70 s (120 k-points, spin-polarised, light settings) on 16 vCPUs (AMD EPYC), summing to 6.1 min.", "r²SCAN relaxation, 2 runs (14 atoms, 6 steps): 28 s (108 k-points) and 87 s (120 k-points, spin-polarised) on 16 vCPUs (AMD EPYC).", "r²SCAN single point with band energies (14 atoms, 240 k-points, bands at 168 k-points, spin-polarised): 98 s on 16 vCPUs (AMD EPYC).", "Together these used 2.6 vCPU-hours."]}}